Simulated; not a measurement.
{"formula": "Rb4P2Se6·4H2O", "space_group": "Pnnm", "property": "effective masses", "method": {"name": "r²SCAN without spin–orbit coupling or phonons, as the bare bands' conductivity masses, averaged over each edge's carriers at 300 K", "program": "The DFT code and BoltzTraP2 26.3.1", "known_error": "In our tests against HSE06 with spin–orbit coupling, r²SCAN's mean masses were 8% off for the electrons of 12 semiconductors and 13% off for the holes of nine, which were mostly too light."}, "notes": ["A carrier's mass is the harmonic mean over directions.", "The distance to the next band is the least at one k-point, among the states within 0.1 eV of the edge.", "The remaining notes are on the crystal's structure and ground state.", "The gap in r²SCAN is typically 20 to 30% too narrow, by our tests."], "structure": {"cell": {"a": 9.868, "b": 12.453, "c": 7.573}, "sites": [["Rb", "2a", 0, 0, 0], ["Rb", "2b", 0, 0, 0.5], ["Rb", "4g", 0.1111, 0.3318, 0], ["H", "8h", 0.0561, 0.7626, 0.3089], ["H", "8h", 0.1608, 0.8191, 0.1888], ["P", "4g", 0.3846, 0.9919, 0], ["O", "8h", 0.0752, 0.8308, 0.2515], ["Se", "4g", 0.3518, 0.8166, 0], ["Se", "8h", 0.1893, 0.5685, 0.2602]], "relaxed_in": "r²SCAN", "starting_structure": "a calculated one from the Materials Project"}, "values": {"electron_mass_mₑ": 0.54, "electron_masses_by_direction_mₑ": {"along c": 0.35, "along b": 0.43, "along a": 2.9}, "electron_density_of_states_mass_mₑ": 1.0, "effective_density_of_conduction_states_at_300_K_per_cm3": 2.6e+19, "conduction_bottom_at": "Γ", "distance_to_the_next_conduction_band_eV": 0.07, "hole_mass_mₑ": 1.3, "hole_masses_by_direction_mₑ": {"along c": 0.58, "along b": 2.0, "along a": 6.4}, "hole_density_of_states_mass_mₑ": 1.7, "effective_density_of_valence_states_at_300_K_per_cm3": 5.7e+19, "valence_top_at": "Γ", "distance_to_the_next_valence_band_eV": 0.0}, "ground_state": {"method": "r²SCAN", "program": "dft", "energy_above_hull_meV_per_atom": 5, "magnetic_order": "none"}, "run_times": {"this_property": ["r²SCAN single point with band energies, 6 runs (48 atoms, 12 k-points): from 18 s (bands at 20 k-points) to 2.0 min (bands at 320 k-points) on 16 vCPUs (AMD EPYC), summing to 7.6 min.", "r²SCAN single point with band energies (48 atoms, 12 k-points, bands at 1 k-point): 24 s on 4 vCPUs (AMD EPYC).", "BoltzTraP2, band interpolation and Boltzmann transport (48 atoms, 6 bands, 431 irreducible k-points): 6 s on 4 vCPUs (Intel Xeon).", "Together these used 2.1 vCPU-hours."]}}